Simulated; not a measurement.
{"formula": "SrCaAg", "space_group": "I4mm", "property": "relaxed structure and formation energy", "method": {"name": "r²SCAN", "program": "dft", "known_error": "On alloys and other crystals with few anions or none in our tests, it missed measured formation enthalpies by 0.05 eV per atom and volumes by 1.5% on average. Its competing phases and elements may have used any of our builds. Put on one zero, their energies agreed within 0.13 meV per atom in nine of ten, but about one magnetic run in fifty ended in another state."}, "notes": ["A learned potential took the relaxation's first steps, and DFT finished it. No distortion of lower symmetry was looked for, except any that an order of spins or orbitals brings, so the crystal may be unstable against one.", "In our tests the cohesive energies of 22 transition metals missed by 0.4 eV per atom on average, and a compound carries its elements' errors in proportion.", "The states at the Fermi level are averaged over about 0.1 eV."], "values": {"formation_energy_eV_per_atom": null, "cohesive_energy_eV_per_atom": 2.42, "band_gap_eV": 0.0, "states_at_fermi_level_per_eV_per_atom": 0.67, "unenhanced_sommerfeld_coefficient_mJ_per_K2_per_mol_of_atoms": 1.59, "density_g_per_cm3": 3.82, "volume_Å3_per_atom": 34.12, "magnetic_order": "ferrimagnetic", "kind_of_order_is_decided_in_this_method": true, "net_moment_μB_per_formula_unit": 0.07, "dimensions_of_bonding": 3, "is_polar": true, "nearest_neighbours_Å": {"Ca–Ag": 3.2, "Sr–Ag": 3.38}, "neighbours": {"Sr": "4 Ag at 3.38 Å, 5 Ca (1 at 3.69 and 4 at 4.23 Å) and 4 Sr at 3.84 Å", "Ca": "4 Ag at 3.20 Å, 5 Sr (1 at 3.69 and 4 at 4.23 Å) and 4 Ca at 3.84 Å", "Ag": "4 Ca at 3.20 Å and 4 Sr at 3.38 Å"}, "shortest_distances_of_other_pairs_Å": {"Ag–Ag": 3.84}, "energy_above_hull_meV_per_atom": null}, "structure": {"cell": {"a": 3.844, "c": 13.854}, "sites": [["Sr", "2a", 0, 0, 0], ["Ca", "2a", 0, 0, 0.2662], ["Ag", "2a", 0, 0, 0.6446]], "relaxed_in": "r²SCAN", "before_relaxation": {"source": "a calculated one from the Alexandria database", "space_group": "I4mm", "cell": {"a": 3.858, "c": 13.81}, "sites": [["Sr", "2a", 0, 0, 0], ["Ca", "2a", 0, 0, 0.2705], ["Ag", "2a", 0, 0, 0.6477]]}}, "notes_on_the_results": {"notes": ["The energy above the hull has no value, since the competing phases weren't searched for spins that no one atom holds, which could lower them too. Nor were the elements, so the formation energy, which such spins could change by much of its size, has no value either. Another structure of this formula, one built by analogy with a form of SrAgHg, in space group Pnma, lies 39 meV per atom below the crystal's state without spin.", "The spin density's absolute value adds up to 0.53 μB per formula unit, and the moments within atomic spheres, without their signs, to 0.06. Before it's relaxed, this state lies 2.7 meV per atom below the one without spin, and 2.5 on a finer k-mesh. DFT often gives a metal weak moments that the real one lacks, so this one's may not be real."]}, "run_times": {"relaxation_and_ground_state": ["The learned potential PET-MAD, first guess at the structure, which DFT may not use (3 atoms): 13 s on 4 vCPUs (AMD EPYC).", "r²SCAN single point, 4 runs (3 atoms): from 6 s (400 k-points, light settings) to 39 s (400 k-points, spin-polarised, light settings) on 4 vCPUs (Intel Xeon), summing to 72 s.", "r²SCAN relaxation (3 atoms, 400 k-points, spin-polarised, 5 steps): 58 s on 4 vCPUs (Intel Xeon).", "r²SCAN relaxation (3 atoms, 2,304 k-points, 5 steps): 25 s on 16 vCPUs (Intel Xeon).", "r²SCAN single point, 20 runs: from 5 s (3 atoms, 200 k-points, light settings) to 4.1 min (3 atoms, 6,561 k-points, spin-polarised) on 4 vCPUs (Intel Xeon), summing to 12 min.", "r²SCAN relaxation (3 atoms, 2,304 k-points, spin-polarised, 4 steps): 2.5 min on 4 vCPUs (Intel Xeon).", "r²SCAN single point with band energies (3 atoms, 2,304 k-points, bands at 184 k-points, spin-polarised): 99 s on 4 vCPUs (Intel Xeon).", "Together these used 80 vCPU-minutes."]}}